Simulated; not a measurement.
{"formula": "Na2Ti3O7", "space_group": "P2_1/m", "property": "a first look at the phonon spectrum and its stability", "method": {"name": "harmonic phonons in a learned potential, starting from the crystal as relaxed in r²SCAN", "program": "the learned potential PET-OMat", "settings": {"potential": "PET-OMat"}, "run_in": "PET-OMat", "by_quantity": ["standard entropy: PET-OMat, harmonic, on a structure that the potential relaxed and DFT didn't, at 298 K", "heat capacity: PET-OMat, harmonic, at constant volume, on a structure that the potential relaxed and DFT didn't, at 298 K", "highest phonon at Γ without LO–TO splitting: PET-OMat, harmonic, on a structure that the potential relaxed and DFT didn't"], "in_general": "The potential, and not DFT, relaxes the crystal. Force constants come from moving each atom in a supercell. A potential has no electric fields or spins, so the LO–TO splitting is missing. In PET-MAD, 14 of 217 non-magnetic crystals known at room temperature have imaginary modes, and nine in ten of the stable ones' entropies lie within 8% of measured ones (CRC Handbook; Robie and Hemingway, 1995). The potential gives the forces, and no DFT is run. Our own scripts relax the crystal, and find the force constants and frequencies at the calculated wavevectors. phonopy interpolates, and the scripts sum over its modes."}, "notes": ["Dispersion: every mode's frequency in cm⁻¹ along three lines from Γ, in the reciprocal axes of the conventional cell, up to the wave that doubles the primitive cell. A point with * is interpolated. On a superlattice under 10 Å across, a low mode with * can be off by half or more, as one was in HfVGe."], "caution": "Some of these results are doubtful; see the notes after them.", "values": {"has_no_imaginary_phonon_by_a_learned_potential": true, "lowest_optical_phonon_at_Γ_(negative_if_imaginary)_by_a_learned_potential_in_cm⁻¹": 62, "highest_phonon_at_Γ_without_the_LO_shift_by_a_learned_potential_in_cm⁻¹": 882, "lowest_phonon_among_the_waves_that_double_the_cell_(negative_if_imaginary)_by_a_learned_potential_in_cm⁻¹": 42, "most_imaginary_phonon_(negative_or_0_if_there_is_none)_by_a_learned_potential_in_cm⁻¹": 0, "top_of_the_phonon_spectrum_by_a_learned_potential_in_cm⁻¹": 914, "mean_phonon_frequency_by_a_learned_potential_in_cm⁻¹": 339, "ratio_of_the_lowest_phonon_gap's_upper_edge_to_its_lower_(1_if_there_is_no_gap)_by_a_learned_potential": 1.02, "zero-point_energy_by_a_learned_potential_in_meV_per_atom": 63.1, "vibrational_entropy_at_298_K_by_a_learned_potential_in_J/(K·mol_of_atoms)": 20.9, "harmonic_heat_capacity_at_298_K_by_a_learned_potential_in_J/(K·mol_of_atoms)": 19.5}, "structure": {"cell": {"a": 8.551, "b": 3.784, "c": 9.137, "beta": 101.72}, "sites": [["Na", "2e", -0.0015, 0.25, 0.1585], ["Na", "2e", 0.1811, 0.25, 0.5854], ["Ti", "2e", 0.5313, 0.25, 0.2802], ["Ti", "2e", 0.6473, 0.25, 0.985], ["Ti", "2e", 0.7496, 0.25, 0.6763], ["O", "2e", 0.3034, 0.25, 0.3171], ["O", "2e", 0.415, 0.25, 0.0436], ["O", "2e", 0.5153, 0.25, 0.7535], ["O", "2e", 0.6497, 0.25, 0.4626], ["O", "2e", 0.7189, 0.25, 0.1876], ["O", "2e", 0.8255, 0.25, 0.9087], ["O", "2e", 0.9445, 0.25, 0.6532]], "relaxed_in": "r²SCAN", "starting_structure": "a measured one from the Crystallography Open Database"}, "notes_on_the_results": {"notes": ["Harmonic phonons in the learned potential PET-OMat, which learned PBE, from moving each atom in a supercell at least 7 Å across. The potential itself relaxed the crystal, to 12.48 Å³ per atom, and every value here is for that structure, which DFT didn't relax. The potential has no electric fields, so a polar insulator's LO–TO splitting is missing, and the top of its spectrum may be too low.", "Stability: no mode is imaginary at the wavevectors that were calculated. Between them the interpolation dips to 45i cm⁻¹ in a few modes, which is probably its own error.", "At Γ the optical modes are at 62, 67, 97, 102, 111, 111, 113, 114, 131, 142, 144, 145, 147, 160, 161, 178, 181, 182, 184, 202, 210, 210, 213, 214, 216, 238, 242, 242, 246, 262, 263, 265, 268, 271, 272, 277, 282, 287, 290, 300, 308, 319, 329, 351, 354, 367, 381, 410, 415, 434, 441, 448, 453, 467, 481, 522, 523, 541, 549, 588, 614, 641, 657, 693, 717, 790, 804, 863 and 882 cm⁻¹. The whole spectrum's top is 914 cm⁻¹.", "On the zone's boundary, where a wave doubles the cell, the lowest mode at each point is 42 cm⁻¹ at q = (1/2, 0, 0), 47 cm⁻¹ at q = (1/2, 0, 1/2), 56 cm⁻¹ at q = (0, 0, 1/2), 58 cm⁻¹ at q = (1/2, 1/2, 0), 58 cm⁻¹ at q = (1/2, 1/2, 1/2), 59 cm⁻¹ at q = (0, 1/2, 1/2) and 59 cm⁻¹ at q = (0, 1/2, 0). The softest has 93% of its kinetic energy on Na, and moves the atoms mostly along c. Na moves furthest. Here q is in the reciprocal axes of the conventional cell.", "Branches, with each element's share of their kinetic energy: 68 from 0 to 765 cm⁻¹ (57% O, 25% Ti, 18% Na); 4 from 778 to 914 cm⁻¹ (82% O, 18% Ti). The gap between them is 13 cm⁻¹ wide, and the frequency of its upper edge is 1.02 times that of its lower edge.", "The mean frequency is 339 cm⁻¹. By element it is 148 for Na, 311 for Ti and 406 for O. At 298 K the root-mean-square displacement along one axis, averaged over all directions, is 0.189 Å for Na, 0.104 Å for Ti and 0.113 Å for O. No displacement here counts as a value, and each may be far off, since they rest on the longest waves, which the interpolation makes too soft.", "The zero-point energy is 63.1 meV per atom, and the vibrational free energy, with it, is 33 meV per atom at 298 K, −58 at 600 K and −234 at 1000 K. At 298 K the entropy is 20.9 and the heat capacity at constant volume 19.5 J/(K·mol of atoms), which is 78% of 3R. These leave out anharmonicity, thermal expansion and any part of the electrons or spins.", "Along (ζ, 0, 0), ζ = 0: 0 (×3), 62, 67, 97, 102, 111, 111, 113, 114, 131, 142, 144, 145, 147, 160, 161, 178, 181, 182, 184, 202, 210, 210, 213, 214, 216, 238, 242, 242, 246, 262, 263, 265, 268, 271, 272, 277, 282, 287, 290, 300, 308, 319, 329, 351, 354, 367, 381, 410, 415, 434, 441, 448, 453, 467, 481, 522, 523, 541, 549, 588, 614, 641, 657, 693, 717, 790, 804, 863, 882; ζ = 1/4*: 29, 29, 52, 57, 74, 96, 101, 105, 111, 112, 119, 126, 140, 140, 147 (×2), 160, 161, 181, 183, 183, 190, 203, 206, 207, 210, 216, 220, 233, 242, 245, 246, 256, 263, 264, 271, 274, 278, 279, 282, 286, 288, 304, 311, 320, 326, 351, 354, 366, 387, 410, 414, 435, 441, 442, 455, 467, 481, 518, 538, 541, 566, 588, 614, 645, 655, 704, 716, 800, 820, 866, 891; ζ = 1/2: 42, 44, 48, 73, 90, 95, 102, 105, 111, 113, 118, 121, 138, 139, 146, 147, 152, 161, 180, 183, 183, 196, 205, 206, 210, 216, 218, 219, 226, 242, 246, 246, 255, 264, 266, 271, 274, 280, 281, 284, 285, 289, 305, 314, 319, 326, 351, 353, 366, 391, 410, 415, 434, 438, 441, 454, 468, 481, 517, 541, 553, 575, 588, 614, 646, 658, 713, 713, 804, 858, 863, 894.", "Along (0, ζ, 0), ζ = 0: as above; ζ = 1/4*: 52, 63, 79, 83, 92, 93, 108, 126, 128, 134, 134, 137, 152, 155, 157, 171, 177, 184, 191, 198, 199, 203, 204, 210, 210, 221, 224, 233, 237, 245, 254, 258, 264, 273, 285, 285, 298, 306, 313, 313, 334, 341, 342, 350, 358, 359, 362, 370, 376, 378, 406, 419, 423, 427, 439, 470, 485, 505, 544, 550, 583, 586, 602, 639, 658, 683, 708, 724, 783, 794, 849, 858; ζ = 1/2: 59 (×2), 93 (×2), 112 (×2), 119 (×2), 141 (×2), 152 (×2), 156 (×2), 168 (×2), 185 (×2), 194 (×2), 210 (×2), 214 (×2), 224 (×2), 233 (×2), 240 (×2), 265 (×2), 286 (×2), 295 (×2), 318 (×2), 329 (×2), 345 (×2), 352 (×2), 369 (×2), 375 (×2), 406 (×2), 428 (×2), 444 (×2), 467 (×2), 476 (×2), 592 (×2), 595 (×2), 646 (×2), 716 (×2), 735 (×2), 793 (×2), 843 (×2).", "Along (0, 0, ζ), ζ = 0: as above; ζ = 1/4*: 24, 34, 35, 66, 82, 88, 111, 111, 113, 114, 115, 125, 135, 142, 147, 159, 162, 163, 180, 183, 184, 188, 194, 205, 212, 217, 221, 222, 235, 239, 242, 243, 258, 264, 267, 271, 272, 278, 278, 287, 289, 293, 314, 319, 329, 339, 345, 365, 380, 394, 408, 414, 441, 444, 446, 463, 471, 481, 523, 526, 540, 546, 589, 614, 653, 682, 689, 741, 784, 811, 863, 903; ζ = 1/2: 56, 61, 63, 70, 71, 87, 105, 111, 113, 114, 126, 133, 142, 142, 146, 147, 158, 165, 180, 183, 183, 184, 200, 205, 206, 216, 220, 225, 237, 237, 239, 245, 248, 265, 265, 272, 274, 279, 279, 286, 292, 295, 315, 316, 340, 345, 351, 364, 394, 403, 407, 416, 442, 447, 456, 464, 480, 497, 523, 529, 539, 545, 590, 613, 659, 677, 753, 765, 785, 803, 864, 912."], "on_the_method": {"caveats": ["Stability: no mode is imaginary at the wavevectors that were calculated. Between them the interpolation dips to 45i cm⁻¹ in a few modes, which is probably its own error."]}}, "run_times": {"this_calculation": ["The learned potential PET-OMat, relaxation, and finite-displacement phonons in a supercell (192 atoms, 144 displacements): 73 s on 4 vCPUs (AMD EPYC).", "phonopy, phonon spectrum and thermal properties from given force constants (24 atoms): 3 s on 4 vCPUs (Intel Xeon).", "phonopy, phonon dispersion from given force constants (24 atoms): 2 s on 4 vCPUs (Intel Xeon).", "Together these used 5.2 vCPU-minutes."]}}